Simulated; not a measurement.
{"formula": "Ti2FeCoIr2In2", "space_group": "P-4m2", "property": "magnetocrystalline anisotropy and orbital moments", "method": {"name": "r²SCAN with spin–orbit coupling, in the projected form, by second variation, summed by tetrahedra", "program": "dft", "known_error": "On 20 ferromagnetic metals in our tests, given their measured structures and orders, it had the measured easy direction for 16 and the anisotropy constant within a factor of two for 10, but another order can reverse its sign. r²SCAN has no unique form for spins that can tilt. On 60 random magnets with small cells, in the DFT code but with smearing, older PAW data and coarser k-meshes, the spin–orbit part in its multicollinear form, which we trust less, differed from the projected form's by a median of 21%, and had the other sign for 6. In the projected form, second variation came within 10% of self-consistent runs for 56 of the 58 of those that had both."}, "notes": ["In the calculated order, spins are opposed in all of the Co–Co pairs at 4.41 Å and in all of the Fe–Fe pairs at 4.41 Å. The real crystal's pattern can be another.", "The anisotropy is for 0 K, and includes the dipolar energy. We haven't tested the orbital moments against measurements.", "An element's sites are numbered as they come in the structure.", "The remaining notes are on the crystal's structure and ground state.", "r²SCAN puts the magnetic metals Cr, Fe and Co too low in energy beside many of their compounds, so one that has been made can seem unstable, most of all where that element is among its competing phases.", "r²SCAN can give a metal moments that are too large, or that the real one lacks, and can choose the wrong order."], "caution": "Some of these results are doubtful; see the notes after them.", "structure": {"cell": {"a": 4.411, "c": 6.256}, "sites": [["Ti", "2g", 0, 0.5, 0.2494], ["Fe", "1a", 0, 0, 0], ["Co", "1c", 0.5, 0.5, 0.5], ["Ir", "1b", 0.5, 0.5, 0], ["Ir", "1d", 0, 0, 0.5], ["In", "2g", 0, 0.5, 0.748]], "relaxed_in": "r²SCAN", "starting_structure": "a calculated one from the Open Quantum Materials Database"}, "values": {"anisotropy_constant_MJ_per_m3": 0.12, "anisotropy_energy_meV_per_magnetic_atom": 0.045, "easy_axis": "c", "hard_axis": "[1 −1 0]", "direction_is_clear_of_the_k_point_error": false, "orbital_moments_μB": {"spins along c": {"Fe": 0.082, "Co": 0.043, "Ir1": 0.016, "Ir2": 0.013}, "spins along [110]": {"Fe": 0.081, "Co": 0.044, "Ir1": 0.01, "Ir2": 0.019}}}, "ground_state": {"method": "r²SCAN", "program": "dft", "energy_above_hull_meV_per_atom": 113, "magnetic_order": "antiferromagnetic", "kind_of_order_is_decided_in_this_method": false}, "notes_on_the_results": {"notes": ["Spin–orbit coupling is added to the collinear state by second variation. In r²SCAN the spin moments within atomic spheres are Fe ±2.60, Co ±1.61, Ir1 ±0.11, Ir2 ±0.11 μB. The magnetic atoms are taken to be those of Fe and Co.", "The easiest direction comes out as c. Spins along [110] cost 0.045 meV per magnetic atom more, and along [1 −1 0], the hardest, 1.304. The barrier between the first two is K = 0.117 MJ/m³, to within about 0.079 from the k-points and how they are summed. K is too near its error, so which direction is easier isn't settled. The order has less symmetry than the crystal, and these directions are for one of its domains.", "In meV per magnetic atom, the energy along [110] less that along c is made of +0.0076 from spin–orbit coupling in second variation with smearing, +0.0364 from removing the smearing and +0.0006 from the dipolar fields between the atoms (without a sample's shape). Half the change in each element's spin–orbit energy is Ti +0.0004, Fe −0.0027, Co +0.0482, Ir −0.0628, In −0.0018. That splits what two elements cause together equally between them, and would add up to the first part if second order were exact. Here the shares add up to −0.0187, which is far from it, so they are at best a rough guide to which element causes the anisotropy.", "Orbital moments are means over a site's atoms, projected on orthogonalised (Löwdin) atomic orbitals, in second variation, and positive where parallel to the atom's spin.", "The elements' parts nearly cancel, so second variation may be far off a self-consistent result.", "The dipolar part is summed over the spin density of the run without spin–orbit coupling. It leaves out each atom's field on itself, taking an atom to be all the points that lie nearest to it.", "In its projected form, r²SCAN sees the spin density only along the direction that is being tested, so a tilt of the spins away from that direction has no exchange field.", "The finest k-mesh has 1,728 points. The directions' energies are summed on it by tetrahedra, which have no smearing but converge more slowly with the k-mesh. The density, the spin and orbital moments and the elements' shares have a Gaussian smearing of 0.1 eV. The PAW data and the cutoff, of 627 eV, are the defaults of the DFT code.", "The remaining notes are on the crystal's structure and ground state.", "The magnetic order is undecided, since the lowest states are too close to rank with confidence."]}, "run_times": {"this_property": ["r²SCAN single point (16 atoms, 216 k-points, spin-polarised): 3.4 min on 8 vCPUs (Intel Xeon).", "NumPy and SciPy, dipolar sum over the spin density: 18 s on 8 vCPUs (Intel Xeon).", "r²SCAN single point with force-theorem magnetic anisotropy, continued from the converged state (16 atoms, 216 k-points, 1,728-point k-mesh for the non-self-consistent bands, spin-polarised): 32 min on 8 vCPUs (Intel Xeon).", "Together these used 4.7 vCPU-hours."]}}